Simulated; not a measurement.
{"formula": "Mn3B4", "space_group": "Immm", "property": "relaxed structure and ground state", "method": {"name": "RPBE", "program": "dft", "in_general": "The crystal is relaxed with density functional theory in a plane-wave PAW code, using RPBE, a GGA functional, with spin. DFT starts from a learned potential's guess (PET-MAD or PET-OMat) where that lies near the starting structure, and from the starting structure too where the guess goes far. A few collinear magnetic orders are tried wherever a moment survives, and the relaxation keeps the starting symmetry unless such an order lowers it. All this is at 0 K, for perfectly ordered crystals, without zero-point energy, spin–orbit coupling, a Hubbard U or long-range dispersion forces."}, "structure": {"cell": {"a": 2.968, "b": 3.013, "c": 12.752}, "sites": [["Mn", "2a", 0, 0, 0], ["Mn", "4j", 0.5, 0, 0.185], ["B", "4i", 0, 0, 0.4328], ["B", "4j", 0.5, 0, 0.3564]], "relaxed_in": "RPBE", "starting_structure": "a measured one from the Crystallography Open Database", "before_relaxation": {"space_group": "Immm", "cell": {"a": 2.96, "b": 3.032, "c": 12.86}, "sites": [["Mn", "2a", 0, 0, 0], ["Mn", "4j", 0.5, 0, 0.186], ["B", "4i", 0, 0, 0.443], ["B", "4j", 0.5, 0, 0.371]]}}, "values": {"volume_Å3_per_atom": 8.15, "density_g_per_cm3": 6.06, "formation_energy_eV_per_atom": -0.403, "band_gap_eV": 0.0, "magnetic_order": "ferrimagnetic", "net_spin_moment_μB_per_formula_unit": 2.22, "largest_atomic_spin_moment_μB": 1.8}, "measured": ["Measured at an unlisted temperature: a = 2.960 Å, b = 3.032 Å and c = 12.860 Å (Acta Chemica Scandinavica, 1950; COD 1511484). The relaxed volume is 1.2% smaller. Only the cell is compared, since that entry's coordinates are uncertain."], "notes_on_the_results": {"notes": ["Relaxed Mn₃B₄: space group Immm, 7 atoms in the primitive cell, 8.15 Å³ per atom, 6.06 g/cm³", "Neighbours: Mn1 has 12 B (8 at 2.28 and 4 at 2.37 Å) and 8 Mn (4 at 2.79, 2 at 2.97 and 2 at 3.01 Å). Mn2 has 7 B (2 at 2.13, 4 at 2.18 and 1 at 2.19 Å) and 10 Mn at 2.69 to 3.01 Å. B1 has 3 B (1 at 1.71 and 2 at 1.77 Å) and 6 Mn (2 at 2.13 and 4 at 2.28 Å). B2 has 2 B at 1.77 Å (113° apart) and 7 Mn (4 at 2.18, 1 at 2.19 and 2 at 2.37 Å).", "DFT ends in this structure both from the starting structure and from a learned potential's guess.", "Formation energy: −0.403 eV per atom, from α-Mn (space group I-43m, taken as ferrimagnetic, unlike the real metal) and α-rhombohedral B (space group R-3m).", "Magnetism: ferrimagnetic, with a net moment of 2.22 μB per formula unit (μ₀M = 0.454 T). Spins are parallel out to 2.69 Å, and opposed in all of the Mn1–Mn2 pairs at 2.79 Å and in none of the Mn1–Mn1 pairs at 2.97 Å. The moments within atomic spheres, whose radii are about 0.4 of each atom's shortest bond and so grow with it, are Mn1 −1.52, Mn2 1.80, B2 −0.04 μB.", "This is the lowest state found from 19 collinear starts. On the structure relaxed from parallel spins, rougher runs with fewer k-points give the states these energies in meV per Mn, by the share of pairs that are opposed: this order (none of Mn2–Mn2 at 2.67 Å and all of Mn1–Mn2 at 2.83 Å), −1.1; parallel, 0; none of Mn2–Mn2 at 2.67 Å and half of Mn1–Mn2 at 2.83 Å, +4.7; all of Mn2–Mn2 at 2.67 Å and all of Mn1–Mn2 at 2.83 Å, +87. With each relaxed and with the full k-points, this state lies 6.8 meV per Mn below parallel spins. The list leaves out further states, from +57 up.", "Band gap (RPBE): none, so it is a metal. The density of states at the Fermi level, averaged over about 0.1 eV, is 0.36 per eV per atom. Its spin polarisation is 24%, in favour of the minority spin."]}, "run_times": {"this_calculation": ["RPBE single point, 21 runs: from 4 s (7 atoms, 160 k-points, spin-polarised) to 21 s (14 atoms, 288 k-points, spin-polarised, light settings) on 4 vCPUs (AMD EPYC), summing to 3.7 min.", "RPBE single point, 5 runs (spin-polarised): from 4 s (14 atoms, 288 k-points, light settings) to 15 s (14 atoms, 256 k-points, light settings) on 16 vCPUs (AMD EPYC), summing to 42 s.", "RPBE relaxation, 5 runs (spin-polarised): from 6 s (7 atoms, 675 k-points, 6 steps) to 12 s (7 atoms, 675 k-points, 7 steps) on 16 vCPUs, summing to 47 s.", "RPBE relaxation, 2 runs (7 atoms): 7 s (243 k-points, spin-polarised, 5 steps) and 9 s (675 k-points, 8 steps) on 4 vCPUs (AMD EPYC).", "RPBE single point with band energies (7 atoms, 1,568 k-points, bands at 623 k-points, spin-polarised): 12 s on 16 vCPUs (AMD EPYC).", "Together these used 43 vCPU-minutes."]}}